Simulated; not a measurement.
{"formula": "MnRu4Al3", "space_group": "P4/mmm", "property": "Mössbauer parameters", "of": {"nucleus": "99Ru"}, "method": {"name": "r²SCAN", "program": "dft", "known_error": "In our tests its isomer shifts missed 11 measured ones by 0.06 mm/s on average, of a range of 1.9."}, "notes": ["The parameters are for atoms at rest. Velocities are for the γ ray of 89.4 keV. The coupling is eQVzz, for the excited level's tabulated quadrupole moment Q of +231 mb (Stone, IAEA, INDC(NDS)-0833, 2021).", "The hyperfine field rests on the calculated magnetic order, leaves out its orbital and dipolar parts, which can be as large, and isn't given as a value. In our tests on two oxides, with parallel spins, it was 0.9 and 2.9 times the measured one.", "The isomer shift is against Ru metal, from the density at the nucleus by a straight line that is fitted to the measured shifts of 11 sites. Four of those are complex ions, which we calculated in salts of our own choice. We haven't compared this nucleus's calculated couplings with measured ones.", "The gradients are those of the magnetic state, whose order, uneven filling of the orbitals or slight distortion can give a site a gradient or an asymmetry that the structure's symmetry forbids.", "A range runs over a site's atoms, which the magnetic state makes differ.", "The remaining notes are on the crystal's structure and ground state.", "r²SCAN can give a metal moments that are too large, or that the real one lacks, and can choose the wrong order."], "caution": "Some of these results are doubtful; see the notes after them.", "structure": {"cell": {"a": 4.207, "c": 5.962}, "sites": [["Mn", "1a", 0, 0, 0], ["Ru", "4i", 0, 0.5, 0.2486], ["Al", "1b", 0, 0, 0.5], ["Al", "1c", 0.5, 0.5, 0], ["Al", "1d", 0.5, 0.5, 0.5]], "relaxed_in": "r²SCAN", "starting_structure": "a guess, made by putting other elements into another crystal's structure, and relaxing or resizing it with learned potentials"}, "values": {"sites": {"Ru": {"isomer_shift_mm_per_s": -0.31, "quadrupole_coupling_mm_per_s": {"from": 0.11, "to": 0.13}, "Vzz_1e21_V_per_m2": {"from": 1.36, "to": 1.62}, "asymmetry": {"from": 0.63, "to": 0.76}, "Vzz_axis": "at right angles to c", "contact_hyperfine_field_T": null}}}, "ground_state": {"method": "r²SCAN", "program": "dft", "energy_above_hull_meV_per_atom": 0, "magnetic_order": "antiferromagnetic"}, "notes_on_the_results": {"notes": ["At Ru, a coarser mesh of k-points changes the quadrupole coupling by 0.02 mm/s.", "At Ru the calculation gives a contact hyperfine field of size 0.0 to 3.6 T.", "By Löwdin's projections, Ru's d orbitals hold 7.55 electrons, and dxy + dx²−y² − (dxz + dyz)/2 − dz² is +0.10, with z along the axis of Vzz. These counts move charge from anions to cations, so they compare only between sites with like neighbours, and to about 0.03 electron. A positive imbalance makes Vzz more positive, but uneven p orbitals, which aren't counted, often outweigh it."]}, "run_times": {"this_property": ["r²SCAN single point with electric field gradients, 2 runs (16 atoms, spin-polarised): 19 s (420 k-points) and 37 s (880 k-points) on 16 vCPUs (AMD EPYC).", "r²SCAN single point (16 atoms, 420 k-points, spin-polarised): 23 s on 16 vCPUs (AMD EPYC).", "Together these used 21 vCPU-minutes."]}}